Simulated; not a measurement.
{"formula": "In2GaVO6", "space_group": "R3", "property": "effective masses", "method": {"name": "r²SCAN+U without spin–orbit coupling or phonons, as the bare bands' conductivity masses, averaged over each edge's carriers at 300 K", "program": "The DFT code and BoltzTraP2 26.3.1"}, "notes": ["A carrier's mass is the harmonic mean over directions.", "The distance to the next band is the least at one k-point, among the states within 0.1 eV of the edge.", "The masses are averaged over magnetic domains.", "Spin–orbit coupling on its heavy atoms can change the masses markedly.", "The moments are held in their order, which a real crystal may have lost at 300 K. Another order, even of nearly the same energy, can halve or double a heavy mass.", "These masses can depend strongly on the U, and with the same U two codes differed by a quarter in one of our tests. Real carriers in such a crystal may hop as small polarons, which are left out.", "The remaining notes are on the crystal's structure and ground state.", "In our tests on oxides, the gap in r²SCAN with a U missed measured ones by 0.5 eV on average, and was about as often too wide as too narrow.", "r²SCAN+U can choose the wrong magnetic order, or give one to a crystal that really has none."], "caution": "Some of these results are doubtful; see the notes after them.", "values": {"electron_mass_mₑ": 0.34, "electron_masses_by_direction_mₑ": {"in the ab plane": 0.31, "along c": 0.43}, "electron_density_of_states_mass_mₑ": 0.33, "effective_density_of_conduction_states_at_300_K_per_cm3": 4.8e+18, "distance_to_the_next_conduction_band_of_its_spin_eV": 0.4, "hole_mass_mₑ": 5.7, "hole_masses_by_direction_mₑ": {"in the ab plane": 4.8, "along c": 9.4}, "hole_density_of_states_mass_mₑ": 6.6, "effective_density_of_valence_states_at_300_K_per_cm3": 4.3e+20, "distance_to_the_next_valence_band_of_its_spin_eV": 0.07}, "structure": {"cell": {"a": 5.274, "c": 13.899}, "sites": [["In", "3a", 0, 0, 0], ["In", "3a", 0, 0, 0.4988], ["Ga", "3a", 0, 0, 0.2159], ["V", "3a", 0, 0, 0.7142], ["O", "9b", 0.0523, 0.7046, 0.2823], ["O", "9b", 0.0551, 0.3538, 0.7838]], "relaxed_in": "r²SCAN+U (U = 1 eV on V)", "starting_structure": "a calculated one from the Alexandria database"}, "ground_state": {"method": "r²SCAN+U", "program": "dft", "energy_above_hull_meV_per_atom": 51, "magnetic_order": "antiferromagnetic"}, "notes_on_the_results": {"notes": ["The gap of these bands, 1.16 eV, is well under HSE06's, 2.27, but HSE06 can overstate the gaps of such compounds, so either may be the nearer.", "The magnetic cell is twice as large as the crystal's primitive cell. That folds the bands, so the next band can be the same one, brought from another wavevector."], "on_the_method": {"known_error": "We have no test on magnets or on bands as narrow as its holes', whose masses depend strongly on the functional and the U, and whose real carriers often hop as small polarons."}}, "run_times": {"this_property": ["r²SCAN+U single point with band energies, 5 runs (20 atoms, 256 k-points, spin-polarised): from 71 s (bands at 132 k-points) to 2.1 min (bands at 320 k-points) on 16 vCPUs (AMD EPYC), summing to 7.8 min.", "BoltzTraP2, band interpolation and Boltzmann transport (20 atoms, 8 bands, 575 irreducible k-points): 12 s on 4 vCPUs (Intel Xeon).", "Together these used 2.1 vCPU-hours."]}}